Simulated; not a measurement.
{"material": "amorphous Ge₄₄As₂₁Se₃₅", "nominal_atomic_percent": {"As": 21.0, "Ge": 44.0, "Se": 35.0}, "how_its_cells_were_made": "A learned potential (a NEP) cooled 6 melts of about 100 atoms (starting temperature 1200 K) at 0.7 K/ps, under 0.3 GPa, and another, PET-MAD, annealed them. VASP, in r²SCAN+rVV10 without spin, then relaxed each glass's atoms and volume at 0 K. The melts were cooled under a load, which was chosen to bring six trial glasses near their measured densities. So fast a quench leaves more disorder than a real glass has, and the composition may really crystallise or unmix.", "cell": "Number 2 of 6. One cell's values scatter about the glass's.", "atoms_in_the_cell": {"As": 22, "Ge": 45, "Se": 36}, "structure": {"method": "A learned potential's quench, last relaxed in r²SCAN+rVV10 by our DFT code.", "cubic_cell_side_angstrom": 13.961, "positions_angstrom": {"As": [[5.42, 7.13, 4.61], [6.21, 8.45, 7.74], [7.78, 10.72, 4.72], [8.58, 4.98, 13.67], [3.16, 6.19, 4.14], [1.15, 4.33, 7.62], [0.04, 1.66, 10.08], [4.55, 3.2, 8.55], [1.34, 10.58, 10.05], [4.31, 5.56, 7.85], [3.67, 9.79, 10.16], [10.24, 12.03, 7.12], [6.39, 6.18, 6.7], [1.37, 8.86, 1.74], [10.78, 4.75, 1.06], [4.24, 11.13, 12.21], [13.26, 13.27, 10.04], [11.32, 7.05, 1.82], [8.32, 8.48, 1.22], [9.13, 10.76, 8.89], [1.77, 13.5, 7.34], [9.41, 7.63, 3.27]], "Ge": [[12.75, 6.05, 3.53], [7.12, 4.72, 11.38], [12.94, 5.4, 7.01], [0.64, 1.8, 7.67], [9.99, 9.95, 3.97], [1.69, 10.58, 7.26], [7.03, 10.34, 2.32], [7.71, 0.63, 8.83], [11.61, 13.76, 8.28], [7.58, 2.74, 0.13], [2.18, 13.42, 4.86], [12.13, 7.91, 7.16], [2.35, 1.62, 10.98], [11.5, 10.15, 6.02], [9.71, 5.34, 8.41], [1.44, 12.03, 12.41], [8.32, 12.82, 12.93], [2.15, 1.74, 13.52], [3.01, 4.63, 6.03], [4.07, 13.74, 8.05], [6.91, 6.46, 0.93], [11.71, 13.86, 12.02], [3.82, 2.61, 4.93], [4.7, 7.51, 0.35], [1.58, 9.71, 13.43], [8.38, 12.17, 1.38], [3.6, 8.72, 12.38], [0.64, 11.81, 3.6], [6.91, 3.0, 9.4], [13.95, 8.56, 10.43], [6.59, 11.45, 11.6], [13.69, 6.51, 12.94], [4.98, 3.34, 2.88], [5.11, 0.79, 6.06], [1.2, 6.53, 0.96], [3.81, 8.68, 2.51], [3.77, 3.28, 0.7], [6.37, 5.38, 3.1], [8.98, 13.07, 4.8], [7.15, 12.19, 9.28], [8.4, 9.3, 6.95], [1.89, 7.93, 5.32], [0.05, 13.94, 1.02], [7.17, 2.27, 2.46], [6.95, 7.78, 9.96]], "Se": [[10.16, 11.94, 11.76], [4.17, 0.13, 10.41], [12.51, 1.25, 6.6], [8.27, 3.99, 3.76], [3.04, 9.92, 4.97], [1.46, 8.05, 7.66], [13.21, 8.91, 12.77], [8.25, 3.73, 7.53], [9.78, 7.11, 6.77], [11.84, 4.49, 8.94], [13.05, 12.26, 13.6], [0.83, 6.33, 10.84], [1.79, 1.71, 4.09], [5.33, 6.3, 10.83], [5.31, 11.68, 7.82], [0.51, 4.82, 2.46], [13.17, 13.89, 3.17], [3.17, 5.54, 13.81], [13.52, 11.46, 5.87], [13.57, 8.08, 4.44], [8.95, 6.37, 10.45], [7.73, 9.31, 11.65], [10.55, 11.55, 2.23], [7.22, 13.86, 2.81], [9.96, 1.12, 9.43], [11.79, 8.61, 9.46], [3.25, 3.78, 10.5], [5.41, 2.69, 13.05], [4.81, 10.81, 1.71], [8.61, 1.27, 12.53], [4.53, 13.02, 4.54], [11.85, 4.47, 5.05], [7.55, 0.75, 6.3], [11.84, 5.05, 12.81], [13.8, 2.11, 13.96], [2.45, 13.62, 0.73]]}}, "density": {"method": "The volume that VASP's r²SCAN+rVV10 gave after the learned potential's quench.", "known_error": "It was about 4% under the measured density in 32 chalcogenide glasses and films.", "g_per_cm3": 4.74}, "thermal_conductivity": {"method": "Calculated by the harmonic theory of Allen and Feldman, in r²SCAN+rVV10 without spin, by our plane-wave PAW DFT code. That relaxed the cell's atoms again at its volume, to 0.003 eV/Å, and found its force constants by perturbation theory, at 300 eV and Γ. They were interpolated to 4×4×4 wavevectors. The long-ranged forces of the Born charges are left out in this cell, where the filled and empty levels at that k-point, which may be a defect's, lie within 0.5 eV, and the levels there are smeared by 0.05 eV. A mode's diffusivity sums its couplings to the others by the heat flux, and we gave that sum's delta function a Gaussian's standard deviation of 0.44 meV, which is four spacings of the lower half of the modes. The modes have Bose–Einstein statistics, and the structure is frozen at every temperature. Anharmonicity, the long free paths of sound waves, any electrons' heat and a film's interfaces are left out.", "known_error": "It usually reads low, and it failed its check on changes. For about 35 chalcogenide glasses and films at room temperature, it gave a median of about 0.75 of the measured value, and 0.6 to 1.15 for eight in ten. Most bulk selenides read about 0.7, as did Ge₂Sb₂Te₅, the best-measured film, while one laboratory's films and two Te-rich glasses mostly read high. It followed the changes among bulk Ge–Ga–Se glasses, but among like tellurides it did worse than assuming none. Other temperatures are unchecked, and many such glasses soften or crystallise below 600 K.", "at_300_k_w_per_m_k": 0.234, "along_x_y_and_z_at_300_k_w_per_m_k": [0.219, 0.237, 0.246], "by_temperature_w_per_m_k": {"100 K": 0.204, "150 K": 0.221, "200 K": 0.228, "250 K": 0.232, "300 K": 0.234, "400 K": 0.236, "500 K": 0.237, "600 K": 0.238}}, "run_times": ["r²SCAN+rVV10 relaxation, perturbation theory and Allen–Feldman sums in our DFT code (103 atoms): 1,001 s on 16 vCPUs (AMD EPYC)."]}